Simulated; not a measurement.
{"material": "amorphous Si₅₂Al₃₅B₁₃ oxide", "family": "silicate glasses and oxynitrides", "design": {"base": "Si", "second": "Al", "second_percent": 35, "third": "B", "third_percent": 13, "fourth": null, "fourth_percent": 0, "nitrogen": 0}, "nominal_atomic_percent": {"Al": 12.68, "B": 4.71, "O": 63.77, "Si": 18.84}, "method": "One cell of this glass, which learned potentials quenched from the melt and DFT then relaxed. One cell's values scatter about the glass's. Springs kept the hot anions from pairing. So fast a quench leaves more disorder than a real glass has, and the composition may really crystallise or unmix. VASP then calculated the cells in r²SCAN+rVV10 at one k-point, without spin. A learned potential proposes how the ions follow a strain or a field, and directions in which it slides are pinned. That can leave one cell's modulus a fifth too high. The moduli are Voigt's averages, an upper bound. Neighbours are counted within 1.32 times the cation's usual distance to its three nearest anions, and their means are over the cations. The mean bond length averages each kind of bond's median. The formation energy is from the elements' crystals and molecules, with no correction. The electrons' responses are plain r²SCAN's. The spectrum is of independent electrons on a finer mesh, with the empty bands raised by HSE06's shift. Tauc's line is fitted where α is 30,000 to 200,000 per cm, and no gap is given where it ends well below the cells' lowest transitions. The index is at 633 nm, from ε∞ in a finite field, with that spectrum's dispersion.", "check_against_measurements": {"summary": "Against measurements on dense films and bulk glasses of oxides and oxynitrides, this method's mean error, and its root-mean-square error in a change, were: density 1% low and 5% (45 cases); Young's modulus 18% low and 21% (29 cases); index 1% high and 3% (34 cases); dielectric constant κ 3% low and 37% (76 cases); Tauc gap 13% low and 23% (31 cases, and 1 with no value). Over amorphous materials of all sorts, they were 1% high and 2% for 50 bond lengths, and 1% high and 13% for 53 coordination numbers. No formation energy or thermal conductivity was compared.", "properties": {"density": {"bar": "met", "least_change_taken_as_resolved": "12%"}, "Young's modulus": {"bar": "missed, with an error in a change of 21% (23% among films), against a bar of 11% and 64% for predicting no change", "least_change_taken_as_resolved": "26%"}, "refractive index": {"bar": "missed, with an error in a change of 4.1% among films, against a bar of 3.5% and 19% for predicting no change", "least_change_taken_as_resolved": "7%"}, "dielectric constant κ": {"bar": "missed, with an error in a change of 37% (45% among films), against a bar of 15% and 90% for predicting no change", "least_change_taken_as_resolved": "57%"}, "Tauc gap": {"bar": "missed, with an error in a change of 23%, against a bar of 9% and 39% for predicting no change", "least_change_taken_as_resolved": "26%"}, "mean bond length": {"bar": "missed, with an error in a change of 2.7% among films, against a bar of 2% and 22% for predicting no change", "least_change_taken_as_resolved": "4%"}, "mean coordination number": {"bar": "missed, with an error in a change of 13% (15% among films), against a bar of 10% and 69% for predicting no change", "least_change_taken_as_resolved": "17%"}}}, "atoms_in_the_cell": {"Al": 13, "B": 5, "O": 65, "Si": 19}, "density_g_per_cm3": 2.323, "youngs_modulus_gpa": 80.06, "mean_coordination": 3.946, "mean_bond_length_angstrom": 1.647, "formation_energy_ev_per_atom": -2.977, "bulk_modulus_gpa": 50.809, "shear_modulus_gpa": 32.351, "failures": [], "structure_from_the_learned_potential": {"cubic_cell_side_angstrom": 11.248, "positions_angstrom": {"Al": [[9.519, 3.133, 4.272], [6.53, 4.785, 7.517], [10.619, 0.768, 2.434], [2.003, 3.491, 5.657], [7.852, 7.706, 7.388], [8.31, 4.605, 2.304], [5.883, 1.038, 0.575], [0.669, 0.411, 8.516], [5.568, 8.234, 5.857], [8.734, 5.102, 9.015], [9.711, 9.313, 2.075], [7.154, 7.113, 2.387], [10.109, 0.954, 5.763]], "B": [[8.391, 7.782, 4.685], [3.553, 11.216, 8.124], [2.78, 0.641, 6.117], [1.655, 2.37, 3.188], [7.782, 0.208, 2.475]], "O": [[3.884, 0.628, 6.955], [7.225, 4.062, 9.101], [9.624, 7.381, 5.115], [7.188, 1.986, 7.859], [5.323, 9.591, 4.842], [1.031, 1.333, 2.716], [0.051, 0.415, 10.111], [8.965, 8.48, 0.748], [2.365, 0.243, 8.686], [9.224, 8.561, 7.934], [8.104, 3.64, 0.91], [10.088, 1.934, 1.257], [10.795, 6.599, 0.703], [7.61, 1.103, 1.363], [9.989, 1.508, 4.011], [0.294, 9.934, 7.672], [6.721, 4.44, 5.825], [6.37, 0.519, 5.864], [6.774, 0.019, 3.319], [10.852, 8.505, 3.088], [4.396, 10.262, 8.665], [4.479, 0.808, 4.073], [5.283, 3.364, 3.834], [11.072, 1.57, 7.447], [2.237, 10.601, 5.953], [8.942, 6.349, 10.167], [0.787, 8.375, 5.495], [4.033, 8.823, 0.308], [4.405, 6.998, 5.947], [8.988, 10.853, 2.645], [7.374, 7.743, 5.627], [8.801, 0.254, 6.611], [6.849, 5.529, 3.275], [8.107, 8.163, 3.417], [6.138, 7.964, 1.371], [0.524, 6.191, 4.032], [7.885, 3.407, 3.694], [7.835, 6.013, 7.755], [8.385, 6.177, 1.499], [6.192, 8.841, 10.068], [10.759, 9.164, 10.078], [3.271, 4.621, 5.74], [2.508, 6.146, 7.729], [6.176, 8.479, 7.563], [2.035, 7.312, 0.876], [10.858, 10.511, 1.254], [5.863, 10.589, 0.681], [8.554, 1.997, 10.228], [4.909, 5.178, 7.798], [6.969, 10.76, 8.343], [1.341, 5.664, 10.211], [2.945, 2.721, 3.138], [0.98, 3.533, 3.957], [10.023, 4.457, 3.117], [1.131, 4.935, 1.694], [9.966, 4.015, 8.456], [2.195, 1.755, 5.651], [0.251, 7.301, 8.379], [9.702, 2.966, 5.992], [2.475, 7.945, 9.611], [0.772, 3.951, 6.778], [5.987, 1.864, 10.299], [1.732, 9.863, 0.003], [10.989, 10.795, 5.237], [4.91, 1.905, 1.654]], "Si": [[8.695, 2.192, 0.587], [0.79, 9.91, 6.002], [0.219, 10.349, 10.999], [10.691, 8.695, 8.532], [6.549, 4.205, 4.283], [0.392, 4.869, 3.132], [7.345, 0.54, 7.139], [2.567, 8.5, 11.132], [5.714, 11.115, 4.552], [4.449, 2.151, 3.138], [11.091, 7.639, 4.389], [3.785, 5.74, 6.781], [9.276, 6.962, 0.341], [5.607, 9.062, 0.342], [5.88, 9.64, 8.712], [7.192, 2.424, 9.419], [1.666, 6.703, 8.951], [1.048, 6.091, 0.516], [10.708, 3.223, 7.288]]}}, "structure_relaxed_by_dft": {"cubic_cell_side_angstrom": 11.225, "positions_angstrom": {"Al": [[9.5, 3.129, 4.262], [6.515, 4.775, 7.507], [10.597, 0.753, 2.439], [1.993, 3.488, 5.645], [7.833, 7.693, 7.369], [8.297, 4.595, 2.293], [5.869, 1.034, 0.565], [0.662, 0.411, 8.513], [5.561, 8.214, 5.832], [8.714, 5.102, 9.0], [9.672, 9.286, 2.098], [7.143, 7.097, 2.389], [10.1, 0.954, 5.75]], "B": [[8.39, 7.76, 4.672], [3.55, 11.199, 8.122], [2.791, 0.649, 6.105], [1.65, 2.354, 3.194], [7.754, 0.215, 2.471]], "O": [[3.893, 0.631, 6.95], [7.211, 4.063, 9.092], [9.617, 7.341, 5.108], [7.178, 1.997, 7.834], [5.309, 9.575, 4.834], [1.027, 1.312, 2.731], [0.037, 0.416, 10.105], [8.941, 8.474, 0.75], [2.357, 0.256, 8.67], [9.193, 8.564, 7.911], [8.089, 3.636, 0.893], [10.074, 1.926, 1.262], [10.771, 6.574, 0.709], [7.589, 1.109, 1.355], [9.962, 1.502, 4.004], [0.297, 9.915, 7.661], [6.707, 4.43, 5.817], [6.358, 0.537, 5.844], [6.736, 0.035, 3.304], [10.838, 8.487, 3.089], [4.389, 10.238, 8.669], [4.444, 0.809, 4.075], [5.278, 3.345, 3.82], [11.046, 1.561, 7.435], [2.248, 10.58, 5.948], [8.917, 6.356, 10.142], [0.803, 8.348, 5.497], [4.035, 8.794, 0.269], [4.398, 6.983, 5.924], [8.955, 10.831, 2.651], [7.364, 7.728, 5.607], [8.789, 0.256, 6.593], [6.828, 5.525, 3.27], [8.115, 8.154, 3.403], [6.124, 7.949, 1.382], [0.541, 6.169, 4.024], [7.872, 3.405, 3.681], [7.822, 6.001, 7.73], [8.371, 6.168, 1.501], [6.206, 8.812, 10.045], [10.743, 9.133, 10.065], [3.268, 4.61, 5.709], [2.496, 6.143, 7.697], [6.164, 8.465, 7.536], [2.03, 7.289, 0.867], [10.822, 10.482, 1.27], [5.858, 10.563, 0.678], [8.542, 1.98, 10.199], [4.894, 5.173, 7.786], [6.953, 10.747, 8.323], [1.325, 5.643, 10.172], [2.932, 2.728, 3.122], [0.972, 3.521, 3.964], [10.004, 4.451, 3.103], [1.133, 4.904, 1.679], [9.937, 4.006, 8.452], [2.203, 1.76, 5.633], [0.224, 7.273, 8.341], [9.694, 2.97, 5.98], [2.43, 7.944, 9.58], [0.784, 3.941, 6.787], [5.97, 1.858, 10.267], [1.725, 9.848, 0.029], [10.978, 10.77, 5.225], [4.89, 1.889, 1.645]], "Si": [[8.684, 2.184, 0.581], [0.803, 9.887, 5.996], [0.209, 10.326, 10.992], [10.664, 8.68, 8.514], [6.532, 4.2, 4.274], [0.398, 4.85, 3.12], [7.334, 0.549, 7.118], [2.554, 8.485, 11.105], [5.691, 11.1, 4.543], [4.429, 2.144, 3.128], [11.088, 7.616, 4.385], [3.774, 5.727, 6.758], [9.258, 6.958, 0.343], [5.604, 9.036, 0.336], [5.873, 9.618, 8.695], [7.179, 2.425, 9.398], [1.644, 6.688, 8.917], [1.048, 6.065, 0.504], [10.689, 3.217, 7.286]]}}, "run_times": ["melt and quench on the learned potential PET-MAD-S 1.6, 6 runs (97 to 102 atoms): 4,353 to 7,161 s each on 4 vCPUs (AMD EPYC, Intel Xeon).", "r²SCAN+rVV10 relaxation in VASP, 6 runs (97 to 102 atoms): 160 to 414 s each on 16 vCPUs (AMD EPYC, Intel Xeon).", "r²SCAN response to a field in VASP, 4 runs (97 to 102 atoms): 748 to 1,734 s each on 16 vCPUs (AMD EPYC, Intel Xeon).", "r²SCAN response to a field in VASP (again, by damped steps, as the Born charges had missed their sum rule), 3 runs (102 atoms): 1,578 to 2,540 s each on 16 vCPUs (AMD EPYC).", "r²SCAN+rVV10 force constants in VASP, 4 runs (97 to 102 atoms): 486 to 715 s each on 16 vCPUs (AMD EPYC).", "r²SCAN+rVV10 elastic constants in VASP, 6 runs (97 to 102 atoms): 672 to 2,057 s each on 16 vCPUs (AMD EPYC, Intel Xeon).", "HSE06 levels in VASP, 4 runs (97 to 102 atoms): 112 to 186 s each on 16 vCPUs (AMD EPYC, Intel Xeon).", "r²SCAN optical spectrum in VASP, 4 runs (97 to 102 atoms): 399 to 423 s each on 16 vCPUs (AMD EPYC, Intel Xeon)."]}